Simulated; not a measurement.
{"formula": "La3Cu2Ag2", "space_group": "C2/m", "property": "Bader charges", "method": {"name": "r²SCAN, with Bader's analysis of the density", "program": "our DFT code", "known_error": "In our tests on over 100 crystals, our DFT code's and VASP's mean charges of an element differed by 0.01 e in the median, and by about 0.3 e at most, in perchlorates, where our DFT code's match a calculation with all the electrons."}, "notes": ["Sites are numbered by element in the order of the structure's list, and are given only where an element's atoms differ by 0.05 e or more.", "A Bader charge is not an oxidation state: in a salt it's usually smaller, and in an alloy it also counts how the atoms share the space.", "Our own script averages the atoms' charges, and gives any maximum of the density on a bond between two like atoms of a non-metal or metalloid to those atoms.", "Electrons between the atoms, as in an electride, count as an atom's unless the density has a maximum there."], "values": {"mean_charges_e": {"La": 1.33, "Cu": -0.81, "Ag": -1.19}, "charges_of_unlike_sites_e": {"La1": 1.42, "La2": 1.28}, "mean_basin_volumes_Å3": {"La": 25.5, "Cu": 20.3, "Ag": 30.5}}, "structure": {"cell": {"a": 11.099, "b": 4.175, "c": 8.111, "beta": 108.74}, "sites": [["La", "2a", 0, 0, 0], ["La", "4i", 0.1824, 0, 0.6646], ["Cu", "4i", 0.3058, 0, 0.0612], ["Ag", "4i", 0.4683, 0, 0.6648]], "relaxed_in": "r²SCAN", "starting_structure": "a calculated one from the Alexandria database"}, "ground_state": {"method": "r²SCAN", "program": "our DFT code", "energy_above_hull_meV_per_atom": 4, "magnetic_order": "none"}, "run_times": {"this_property": ["Our DFT code, r²SCAN single point with Bader charges (7 atoms, 576 k-points): 17 s on 16 vCPUs (AMD EPYC)."]}}